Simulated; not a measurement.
{"material": "Al0.67Sc0.33N with Ti on 4.17% of the cation sites and C on 4.17% of the anion sites, stress-free", "series": ["Wurtzites with 2 Ti on cation sites and 2 C on anion sites, in a cell of 48 formula units, stress-free: the host changes", "Al0.67Sc0.33N with 2 X on cation sites and 2 C on anion sites, in a cell of 48 formula units, stress-free: the element X changes", "Al0.67Sc0.33N with n Ti on cation sites and n C on anion sites, in a cell of 48 formula units, stress-free: the number n changes"], "method": "Plane-wave PAW DFT in our DFT code, with static nuclei, in a neutral periodic cell of 48 formula units, Al30Sc16Ti2C2N46. Structures were searched with the learned potential PET-MAD, which also proposed the steps, and relaxed on r²SCAN+rVV10's forces at the k-point (¼, ¼, ¼). Values in r²SCAN, PBEsol and LDA are each relaxed again in that functional, on its own lattice, and HSE06's are single points on the r²SCAN+rVV10 structures. Energies, gaps and charges are taken on four k-points that include Γ, after a search for lower electronic states, which also tries spin in the main method, and in the others if the gap is narrow. A gap is between the last filled and the first empty level there, a defect's included. The smooth cutoff is centred at 570 eV, or 510 eV in HSE06. The cell's size and c/a are free, and it keeps its hexagonal shape. The cations are in one fixed quasi-random arrangement. Coordinations are Hoppe's effective ones, with their weighted bond lengths. The dopants' and vacancies' sites aren't searched again in the reversed state, so it can differ in energy. Uniform reversal is a climbing elastic band on which the columns of atoms along c are held in step. The atoms are otherwise free. A barrier is its top over the starting state. That top wasn't tested for a second unstable direction, so a lower way may lie beside it. The polarisation is half the charge that a reversal moves along c, by Berry phases. Those phases, and the images' and the reversed state's energies, are at (¼, ¼, ¼). The steepest slope is the field along c at which the band's own path would run downhill throughout. Nothing is relaxed in a field, so it only estimates the intrinsic coercive field. Real films switch by nuclei and moving walls, at lower fields. The free path holds no atoms, and its barrier depends on the cell's size. It was searched with PET-MAD, on which its way between the saddles rests. The other methods have only the saddle that is highest in the main one.", "known_errors": ["The checks against measurements give mean differences, for r²SCAN+rVV10 unless another method is named. Our marks were set beforehand. A value's is in brackets, and changes between compositions or stresses have to be within 50% of their size, with 80% going the right way.", "The polarisation, against the remanent one of AlScN, AlBN, AlYN, AlGdN, GaScN and ZnMgO films: 7% off on 15 values (mark 10%); the changes are 37% off; 6 of 6 go the right way. This met our marks.", "The steepest slope of a uniform reversal's energy against its polarisation, in stress-free cells, against alloy films' coercive fields: 4.0 times as large on 9 values (mark 50%). This missed our marks. In clamped AlScN it's 6 times. Films switch by nuclei and moving walls.", "That slope's relative changes, against those of coercive fields: the changes are 39% off; 12 of 14 go the right way. This met our marks.", "Barriers have no measured values. Other dopants weren't checked, nor the effects of vacancies.", "VASP's r²SCAN+rVV10 differs by 1% on 6 barriers (of 228 meV per formula unit on average).", "In undoped crystals, on 24 barriers (of 409 meV per formula unit on average), the differences from the RPA are 3% for r²SCAN+rVV10, 4% for r²SCAN, 8% for PBEsol, 4% for LDA and 2% for HSE06.", "The free path is searched twice, the second time harder, and the lower sound one is kept. ", "Our DFT code warns that the Berry phases' mesh is coarse, but 2×2×4 k-points changed 7 polarisations by 0.2% at most.", "Another quasi-random arrangement of the dopants changed 12 uniform barriers by 4% on average, and 19 meV per formula unit at most."], "starting_state": {"r²SCAN+rVV10": {"a_A": 3.284, "c_A": 4.965, "c_over_a": 1.512, "mean_u": 0.3995, "least_and_most_buckling_of_a_column_A": [0.29, 0.6], "volume_per_cation_site_A3": 23.19, "by_element": {"Al": {"coordination": 4.0, "bond_A": 1.911, "bader_charge_e": 2.49}, "Sc": {"coordination": 4.0, "bond_A": 2.084, "bader_charge_e": 1.88}, "Ti": {"coordination": 4.0, "bond_A": 1.957, "bader_charge_e": 1.94}, "N": {"coordination": 3.8, "bond_A": 1.95, "bader_charge_e": -2.26}, "C": {"coordination": 3.9, "bond_A": 2.019, "bader_charge_e": -2.4}}}, "gap_eV": {"r²SCAN+rVV10": 3.06, "HSE06": 3.84}}, "uniform_reversal": {"by the layered hexagonal structure": {"motion": "Each buckled layer flattens, and buckles the other way.", "barrier_meV_per_formula_unit": {"r²SCAN+rVV10": 71.9, "r²SCAN": 81.1, "PBEsol": 42.8, "LDA": 35.8, "HSE06": 71.0}, "polarisation_uC_per_cm2": {"r²SCAN+rVV10": 105.3, "r²SCAN": 106.6, "PBEsol": 102.3, "LDA": 101.6}, "steepest_slope_as_a_field_there_and_back_MV_per_cm": {"r²SCAN+rVV10": [11.4, 10.0], "r²SCAN": [12.5, 11.2], "PBEsol": [7.6, 6.4], "LDA": [7.0, 5.6]}, "reversed_state's_energy_meV_per_formula_unit": {"r²SCAN+rVV10": 9.2, "r²SCAN": 9.3, "PBEsol": 8.7, "LDA": 8.6}, "r²SCAN+rVV10": {"anions'_mean_travel_against_the_cations_A": 0.995, "effective_charge_of_an_anion_over_that_travel_e": -3.07, "images": {"charge_switched_uC_per_cm2": [0.0, 7.3, 16.6, 29.8, 48.2, 73.2, 108.2, 139.4, 163.3, 180.9, 193.6, 203.2, 210.7], "energy_meV_per_formula_unit": [0.0, 5.2, 19.1, 40.4, 61.8, 71.2, 67.3, 70.9, 62.9, 44.7, 26.7, 14.0, 9.2], "largest_force_left_eV_per_A": 0.04}}, "top": {"r²SCAN+rVV10": {"a_A": 3.416, "c_A": 4.389, "c_over_a": 1.285, "mean_u": 0.4719, "least_and_most_buckling_of_a_column_A": [0.08, 0.15], "volume_per_cation_site_A3": 22.18, "by_element": {"Al": {"coordination": 4.2, "bond_A": 1.956, "bader_charge_e": 2.5}, "Sc": {"coordination": 4.7, "bond_A": 2.112, "bader_charge_e": 1.87}, "Ti": {"coordination": 4.5, "bond_A": 2.003, "bader_charge_e": 1.96}, "N": {"coordination": 4.2, "bond_A": 1.999, "bader_charge_e": -2.27}, "C": {"coordination": 4.6, "bond_A": 2.047, "bader_charge_e": -2.37}}}, "gap_eV": {"r²SCAN+rVV10": 1.59, "HSE06": 2.35}}}}, "lowest_free_path_found": {"search": "PET-MAD relaxed 10 paths, towards 1 reversed state. The one that was kept, by its r²SCAN+rVV10 top, began as the route by the layered hexagonal structure, taken as a moving front. It has 3 high summits in PET-MAD, of which r²SCAN+rVV10 refined 1.", "barrier_meV_per_formula_unit": {"r²SCAN+rVV10": 67.7, "r²SCAN": 77.8, "PBEsol": 36.4, "LDA": 29.6, "HSE06": 66.9}, "r²SCAN+rVV10": {"barrier_eV_per_cell": 3.25, "barrier_over_the_lowest_uniform_one": 0.94, "columns_at_the_top": {"under a fifth of the way": 0, "on their way": 24, "over four fifths of the way": 0}}, "top": {"r²SCAN+rVV10": {"a_A": 3.436, "c_A": 4.312, "c_over_a": 1.255, "mean_u": 0.4999, "least_and_most_buckling_of_a_column_A": [-0.09, 0.09], "volume_per_cation_site_A3": 22.04, "by_element": {"Al": {"coordination": 4.5, "bond_A": 1.976, "bader_charge_e": 2.51}, "Sc": {"coordination": 4.8, "bond_A": 2.115, "bader_charge_e": 1.87}, "Ti": {"coordination": 4.8, "bond_A": 2.016, "bader_charge_e": 1.97}, "N": {"coordination": 4.5, "bond_A": 2.015, "bader_charge_e": -2.27}, "C": {"coordination": 4.7, "bond_A": 2.05, "bader_charge_e": -2.35}}}, "gap_eV": {"r²SCAN+rVV10": 1.45, "HSE06": 2.22}}}, "changes": {"from": "AlN with Sc on 33.3% of the cation sites, stress-free", "the barrier to uniform reversal by the layered hexagonal structure, in meV per formula unit": {"r²SCAN+rVV10": -9.9, "r²SCAN": -10.1, "PBEsol": -9.9, "LDA": -10.2, "HSE06": -9.3, "methods_agree_on_the_sign": "yes"}, "the barrier on the lowest free path found, in meV per formula unit": {"r²SCAN+rVV10": 7.7, "r²SCAN": 19.7, "HSE06": 10.0, "methods_agree_on_the_sign": "no"}, "the polarisation that reverses by the layered hexagonal structure, in μC/cm²": {"r²SCAN+rVV10": -5.2, "r²SCAN": -4.7, "PBEsol": -6.1, "LDA": -7.0, "methods_agree_on_the_sign": "yes"}}, "r²SCAN+rVV10_structure_at_the_top_by_the_layered_hexagonal_structure": {"cell_A": [[10.249, 0.0, 0.0], [0.0, 11.834, 0.0], [0.0, 0.0, 8.779]], "fractional_positions": {"Al": "0.9988 0.0113 0.9820; 0.1633 0.2456 0.9822; 0.9983 0.1622 0.2362; 0.9956 0.0069 0.4839; 0.1574 0.2497 0.4827; 0.9965 0.1682 0.7292; 0.1614 0.4115 0.7351; 0.1591 0.9257 0.2360; 0.9913 0.4972 0.4866; 0.9936 0.6700 0.7334; 0.1590 0.9239 0.7306; 0.3326 0.1672 0.2383; 0.5036 0.4093 0.2416; 0.5078 0.2468 0.4829; 0.3385 0.4946 0.9863; 0.5037 0.7457 0.9751; 0.5065 0.9185 0.2380; 0.5096 0.7506 0.4906; 0.5063 0.9134 0.7284; 0.8345 0.2450 0.9825; 0.6696 0.1605 0.2409; 0.6714 0.9977 0.4868; 0.8328 0.2449 0.4819; 0.6728 0.1624 0.7257; 0.6622 0.4995 0.9876; 0.8373 0.9244 0.2411; 0.6705 0.5010 0.4775; 0.8305 0.7536 0.4890; 0.6723 0.6691 0.7324; 0.8387 0.9234 0.7242", "Sc": "0.1640 0.4086 0.2250; 0.9986 0.4987 0.9716; 0.1643 0.7584 0.9800; 0.1589 0.7556 0.4816; 0.3344 0.9979 0.9820; 0.5050 0.2509 0.9848; 0.3368 0.9987 0.4784; 0.3300 0.1693 0.7248; 0.5062 0.4164 0.7248; 0.3415 0.6675 0.2295; 0.3304 0.4929 0.4768; 0.3344 0.6659 0.7309; 0.6706 0.9997 0.9774; 0.8276 0.4078 0.2310; 0.8305 0.7600 0.9727; 0.6673 0.6696 0.2309", "Ti": "0.9935 0.6712 0.2329; 0.8297 0.4139 0.7281", "N": "0.9966 0.0046 0.2201; 0.1632 0.2331 0.2186; 0.9957 0.1677 0.4680; 0.1488 0.4102 0.4674; 0.9989 0.0073 0.7131; 0.1516 0.2524 0.7138; 0.9984 0.1720 0.9650; 0.1780 0.4077 0.9681; 0.9932 0.5055 0.2172; 0.9821 0.6609 0.4670; 0.1534 0.9301 0.4684; 0.1523 0.7591 0.7205; 0.9951 0.6695 0.9688; 0.1531 0.9320 0.9644; 0.3384 0.0018 0.2246; 0.5048 0.2444 0.2291; 0.3322 0.1802 0.4667; 0.5150 0.4097 0.4680; 0.3351 0.9888 0.7180; 0.5146 0.2421 0.7109; 0.3253 0.1723 0.9697; 0.5030 0.4241 0.9693; 0.3446 0.4877 0.2194; 0.5052 0.7637 0.2134; 0.3462 0.6721 0.4728; 0.5162 0.9104 0.4718; 0.3227 0.4896 0.7178; 0.5149 0.7524 0.7186; 0.3438 0.6586 0.9700; 0.5036 0.9032 0.9607; 0.6694 0.9998 0.2261; 0.8332 0.2333 0.2193; 0.6703 0.1618 0.4705; 0.8285 0.4101 0.4712; 0.6699 0.9993 0.7118; 0.8333 0.2437 0.7123; 0.6787 0.1697 0.9624; 0.8168 0.4068 0.9627; 0.6559 0.4946 0.2213; 0.8373 0.7660 0.2213; 0.6706 0.6669 0.4736; 0.8362 0.9191 0.4736; 0.6778 0.5104 0.7102; 0.8329 0.7571 0.7146; 0.6608 0.6586 0.9625; 0.8477 0.9299 0.9589", "C": "0.1553 0.7567 0.2232; 0.9936 0.5000 0.7196"}}, "run_times": ["one route's r²SCAN+rVV10 relaxations and elastic bands in our DFT code, with starts and steps from PET-MAD (96 atoms): 1,070 s on 8 vCPUs (Intel Xeon).", "a search for paths with PET-MAD, and its r²SCAN+rVV10 saddles in our DFT code, 2 runs (96 atoms): 2,451 to 3,896 s each on 16 vCPUs (AMD EPYC, Intel Xeon).", "r²SCAN+rVV10 single points in our DFT code, with a search for lower electronic states and Bader charges (96 atoms): 624 s on 8 vCPUs (AMD EPYC).", "the phases, bands and saddle relaxed again in r²SCAN, in our DFT code, with steps from PET-MAD (96 atoms): 472 s on 8 vCPUs (AMD EPYC).", "r²SCAN single points in our DFT code, with a search for lower electronic states (96 atoms): 512 s on 8 vCPUs (AMD EPYC).", "the phases, bands and saddle relaxed again in PBEsol, in our DFT code, with steps from PET-MAD (96 atoms): 585 s on 8 vCPUs (AMD EPYC).", "PBEsol single points in our DFT code, with a search for lower electronic states (96 atoms): 151 s on 8 vCPUs (AMD EPYC).", "the phases, bands and saddle relaxed again in LDA, in our DFT code, with steps from PET-MAD (96 atoms): 951 s on 8 vCPUs (Intel Xeon).", "LDA single points in our DFT code, with a search for lower electronic states (96 atoms): 107 s on 8 vCPUs (Intel Xeon).", "HSE06 single points in our DFT code, with a search for lower electronic states (96 atoms): 55 s on one H100.", "r²SCAN+rVV10 single points in our DFT code, with a search for lower electronic states and Berry phases (96 atoms): 1,341 s on 8 vCPUs (Intel Xeon).", "r²SCAN single points in our DFT code, with a search for lower electronic states and Berry phases (96 atoms): 425 s on 8 vCPUs (AMD EPYC).", "PBEsol single points in our DFT code, with a search for lower electronic states and Berry phases (96 atoms): 101 s on 8 vCPUs (Intel Xeon).", "LDA single points in our DFT code, with a search for lower electronic states and Berry phases (96 atoms): 129 s on 8 vCPUs (Intel Xeon)."]}